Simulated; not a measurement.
{"formula": "NpCl4", "space_group": "I4_1/amd", "property": "magnetic ordering temperature, exchange couplings and magnons", "method": {"name": "r²SCAN+U (U = 1 eV on Np) fit to collinear orders' energies, with a classical Monte Carlo", "program": "The DFT code and UppASD 6.0.2", "known_error": "Our tests had too few crystals with such spins to give its error."}, "notes": ["The couplings are from the energies of collinear orders, with the relaxed crystal held. 12 runs were made, in cells of up to 20 atoms. The k-meshes have 18 to 32 points. The order's distortion, which is averaged out of the structure, is left out of these runs too. It lowers the calculated order, so the model can understate that order's stability and its ordering temperature.", "The Curie–Weiss temperature is much rougher than an ordering temperature, and can have the wrong sign where couplings compete.", "With the same couplings, quantum spins S would have mean-field and Curie–Weiss temperatures (S + 1)/S times as large as these classical ones.", "With a U the couplings and magnons may still be too strong. Classical spins order too low, which can hide that in the temperature.", "The remaining notes are on the crystal's structure and ground state.", "A real form can lie above another if it is made at high pressure or temperature. DFT can also misrank two forms, as r²SCAN puts rutile above anatase, and hcp Co above bcc.", "The ground state's moments on neptunium are the spins alone, without the orbital moments that spin–orbit coupling brings. The real moments on neptunium, and their order, may be quite different, or they may vanish.", "r²SCAN+U can choose the wrong magnetic order, or give one to a crystal that really has none."], "caution": "Some of these results are doubtful; see the notes after them.", "values": {"curie_temperature_K": null}, "structure": {"origin_choice": 2, "cell": {"a": 8.326, "c": 7.612}, "sites": [["Np", "4a", 0, 0.75, 0.125], ["Cl", "16h", 0, 0.0623, 0.1934]], "relaxed_in": "r²SCAN+U (U = 1 eV on Np)", "starting_structure": "a measured one from the Crystallography Open Database"}, "ground_state": {"method": "r²SCAN+U", "program": "dft", "energy_above_hull_meV_per_atom": 7, "magnetic_order": "ferromagnetic"}, "notes_on_the_results": {"notes": ["Because of the f moments of Np, none of the figures below is given as a value.", "They are fitted to E = −Σ J e·e over pairs of unit vectors, so a positive J favours parallel spins. There are 5 couplings, out to 8.3 Å, which take in those of longer bonds. Of the couplings, 2 are too small to tell from none, and taken as none. The fit misses the energies by 0.25 meV per spin, where those energies span 4.2 meV per spin. So large a misfit could hide weak couplings that matter, so the results are rough. The spins are Np 3.0 μB, by the orders' net moments. Spin–orbit coupling is left out, and the functional describes the f moments of Np badly, so what follows may be far from the truth.", "The chief couplings in meV, each with the first atom's number of such neighbours: Np–Np +1.29 (4 at 4.58 Å), +0.14 (8 at 7.01 Å), −0.30 (4 at 7.07 Å).", "All of one atom's couplings add up to: Np +5.08 meV.", "Cooled in UppASD, the model ends in a spiral with a period of about 42 Å, 0.01 meV per spin below this order. That gain is only 0.5% of the cooled state's energy. In that state the Np–Np pairs at 4.58 Å that are parallel in this order have a mean cosine of +0.96, and the Np–Np pairs at 7.07 Å that are parallel in this order have a mean cosine of +0.66. That is so near to this order that it counts as the same.", "In a classical Monte Carlo (UppASD) it orders at 9.7 K, against 20 K in mean field. The Curie–Weiss temperature is +20 K.", "Since this order isn't stable in the model, it has no magnons.", "The remaining notes are on the crystal's structure and ground state.", "The crystal lies 7 meV per atom above another structure of this formula, one built by analogy with a form of UBr₄, in space group C2/m.", "An order of the f orbitals strains the crystal by up to 0.3% and shifts atoms by up to 0.06 Å, which is averaged out in the structure that is given."]}, "run_times": {"this_property": ["r²SCAN+U single point, 12 runs (spin-polarised): from 41 s (10 atoms, 32 k-points) to 3.5 min (20 atoms, 3×3×3 k-mesh) on 4 vCPUs (AMD EPYC), summing to 25 min.", "UppASD, classical Heisenberg Monte Carlo temperature scan with the model's ground state (2 spins and 16 couplings per cell, supercells of some thousands of spins): 28 s on 16 vCPUs (AMD EPYC).", "Together these used 1.8 vCPU-hours."]}}